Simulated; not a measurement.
{"formula": "SiC", "crystal": "3C-SiC", "space_group": "F-43m", "property": "how much a point defect lowers the lattice thermal conductivity", "of": {"defect": "Mn on Si's site", "site": "4a (0, 0, 0)", "charge": 1, "unpaired_electrons": 2, "guest's_distance_from_that_site_in_r²SCAN_Å": 0.0, "masses_amu": {"Mn": 54.9, "Si": 28.1}, "1e20_per_cm3_as_percent_of_the_atoms": 0.1}, "series": ["Defects on Si's site in 3C-SiC, at a charge of +1, as scatterers of heat", "Mn on Si's site in 3C-SiC, at each charge, as a scatterer of heat", "Mn on Si's site in different crystals, at a charge of +1, as a scatterer of heat"], "method": {"programs": "VASP 6.6.1 for the forces, phono3py 4.13 for three-phonon scattering and the Boltzmann equation, FourPhonon 1.3 for four-phonon scattering, and our own scripts for the sum over the three lowest branches, isotope scattering (by Tamura's formula), relaxations, force constants and T-matrix", "steps": ["The defect's spin and starting structure were taken from a separate search of ours in VASP, among several structures. By that search's energies in r²SCAN, set against HSE06's band edges, this is its stable charge for Fermi levels from 0 to 1.54 eV above the valence-band top, in a gap of 2.23 eV.", "It was relaxed in r²SCAN in supercells of 64 and 216 sites, and from r²SCAN's structure in HSE06 and in PBEsol in 64, each at that method's own lattice constants, in a uniform background charge, with its spin held. Since one k-point can distort a defect in the small supercell, r²SCAN relaxed it there with 4 symmetric ones, and the force that one alone then leaves was taken out of the other two methods' relaxations. Its distances and stretching constants are given for the large supercell in r²SCAN, and for the small one in the other two. ", "In each of those, force constants were calculated for the guest and its first neighbours, and for any far-moved or spin-bearing atoms and their neighbours, by moves of ±0.02 Å, with symmetry used for equivalent atoms. In r²SCAN's small supercell that was done for the nearest 17 atoms, out to about the second neighbours, and every method takes the outer ones' part from there. HSE06 and PBEsol take the change from the small supercell to the large one from r²SCAN. Further out, to about 8 Å, the change in the force constants comes from the defect's strain and the pure crystal's third-order constants.", "Each phonon's rate of scattering is the T-matrix's, which holds to all orders for one defect in an endless crystal (after Mingo and others, 2010). It's averaged over the defect's orientations, multiplied by the concentration, and added to the phonon's other rates. A rate that is given for a frequency is a weighted mean over the phonons within about 12% of it, each scaled to it as the fourth power (or within about 20% and as the square, for the pure crystal's). So near a sharp resonance it can be far from the rate at that very frequency. Mass and bonds interfere, so their separate parts don't add up to the whole. A resonance here is a frequency at which one scattering channel's phase shift rises through an odd multiple of π/2, where that channel scatters as strongly as it can. It may be sharp or very broad, and is counted only if the shift goes on by at least 0.1π before it falls back. The shifts are found with the crystal's spectrum smoothed over about 0.2% of its highest frequency, so a resonance that needs a sharper feature of that spectrum, such as a flat band's edge, isn't counted. In 200 tests on coarser grids of frequencies and wavevectors, 96% gave the same result within 3%. In the others the lowest resonance moved by up to 60%, or was found on only one grid.", "The pure crystal was relaxed in each method, at 0 K and with no thermal expansion. HSE06's was relaxed in r²SCAN with the hybrid's change in the forces and stress added, as found in a supercell of 64 atoms.", "Its harmonic force constants come from moving each atom by ±0.02 Å, in r²SCAN in a supercell of 216 atoms. HSE06's and PBEsol's are those, plus the method's own difference from r²SCAN in 64 atoms. Each supercell has one k-point, away from Γ, and a cutoff of 420 eV. The dipoles' long-range part has VASP's Born charges in PBEsol, and the electronic permittivity in r²SCAN from our DFT code. It's multiplied by 1.02 in HSE06 and 0.92 in PBEsol, as fitted to their distant force constants.", "Its third- and fourth-order constants were fitted to the forces in small, randomly shaken supercells, in r²SCAN and in PBEsol. HSE06 has no fit of its own. It takes r²SCAN's, with the third order multiplied by 1.02, the ratio of the two methods' cubic forces in one shaken supercell.", "The conductivity is the lattice's alone, with three-phonon, four-phonon and natural isotope scattering, and is a mean over directions unless one is named. Relaxation times were summed over a mesh of 29,791 wavevectors, except in the three lowest branches, which our own script summed over 6,000 distinct ones that crowd towards Γ. There the three- and four-phonon rates are interpolated, with the three-phonon ones near Γ calculated on meshes two and four times as fine. For longer waves than were calculated, both are taken to fall as the square of the frequency. What the full solution of the Boltzmann equation adds to the relaxation times' result was taken from a mesh of 9,261 wavevectors, and the tunnelling between branches was added."], "known_error": "This method missed our pass mark against measurements at 300 K. For 11 impurities that give few free carriers, r²SCAN's added thermal resistivity is typically off by a factor of 1.6, either way, where the mark was 1.5. The worst three are off by 2.5 to 3, and the conductivity itself typically by 22%. Of 21 pairs of their samples that differ clearly, 15 are in the right order. A twelfth impurity gave no result. It's much worse for dopants that give free carriers. For five in Si, 3C-SiC and GaN, the measured added resistivity is typically four times r²SCAN's, and can be far more, probably because the carriers' own scattering is left out. So these values aren't those of a crystal with that many free carriers. The change in the force constants is cut off beyond the nearest atoms, in every method alike. Against r²SCAN's own forces for a frozen sound wave, on ten dopants, that put the bonds' part of the scattering off by about 10% in the middle of the acoustic band, and by a typical factor of 1.5 (2.7 at worst) at the lowest frequencies tested, either way. Against published calculations of 12 defects, r²SCAN's added resistivity is within 40% for nine. For three shallow dopants it's about two to four times smaller than theirs, which we haven't explained."}, "results": {"r²SCAN": {"mean_conductivity_at_300_K_without_free_carriers_W_per_m_K": {"pure": 477, "1e17 per cm³": 476, "1e18 per cm³": 467, "1e19 per cm³": 409, "1e20 per cm³": 254, "1e21 per cm³": 112}, "defects_per_cm3_that_lower_it_by": {"a tenth": 6.1e+18, "half": 1.2e+20}, "with_1e20_defects_per_cm3": {"fall_at_300_K_percent": 47, "added_thermal_resistivity_at_300_K_m_K_per_kW": 1.8, "conductivity_at_300_K_with_part_of_the_scattering_W_per_m_K": {"the change of mass alone": 301, "the change of the bonds alone": 349}, "other_conductivities_W_per_m_K": {"at 200 K": {"pure": 921, "with_defects": 404}, "at 400 K": {"pure": 317, "with_defects": 190}, "at 600 K": {"pure": 190, "with_defects": 130}, "with boundaries that limit free paths to 20 nm, at 300 K": {"pure": 37.9, "with_defects": 30.3}, "with boundaries that limit free paths to 100 nm, at 300 K": {"pure": 115, "with_defects": 68.1}, "with boundaries that limit free paths to 1000 nm, at 300 K": {"pure": 282, "with_defects": 129}}, "below_which_half_of_the_heat_is_carried_by_relaxation_times_at_300_K": {"frequency_THz": {"pure": 5.7}, "free_path_nm": {"pure": 470}}, "mean_scattering_rates_of_phonons_at_300_K_per_ns": {"2 THz": {"by_the_defects": 0.13, "by_their_mass_alone": 0.065, "by_their_bonds_alone": 0.064, "in_the_pure_crystal": 1.9}, "3 THz": {"by_the_defects": 0.78, "by_their_mass_alone": 0.39, "by_their_bonds_alone": 0.34, "in_the_pure_crystal": 9.2}, "4 THz": {"by_the_defects": 3.3, "by_their_mass_alone": 1.6, "by_their_bonds_alone": 1.1, "in_the_pure_crystal": 8.1}, "6 THz": {"by_the_defects": 78, "by_their_mass_alone": 19, "by_their_bonds_alone": 5.8, "in_the_pure_crystal": 25}, "8 THz": {"by_the_defects": 130, "by_their_mass_alone": 95, "by_their_bonds_alone": 34, "in_the_pure_crystal": 28}, "12 THz": {"by_the_defects": 68, "by_their_mass_alone": 40, "by_their_bonds_alone": 42, "in_the_pure_crystal": 100}}}, "lowest_resonance": {"frequency_THz": 7.2}, "the_guest's_neighbours": [{"to": "4 C", "distance_Å": 1.91, "stretching_constant_eV_per_Å2": 10.1}], "Si's_neighbours_in_the_pure_crystal": [{"to": "4 C", "distance_Å": 1.89, "stretching_constant_eV_per_Å2": 10.0}], "principal_stiffnesses_against_moving_that_atom_alone_eV_per_Å2": {"Mn": [22.5, 22.5, 22.5], "Si in the pure crystal": [26.3, 26.3, 26.3]}}, "HSE06": {"mean_conductivity_at_300_K_without_free_carriers_W_per_m_K": {"pure": 517, "1e17 per cm³": 516, "1e18 per cm³": 505, "1e19 per cm³": 435, "1e20 per cm³": 260, "1e21 per cm³": 110}, "defects_per_cm3_that_lower_it_by": {"a tenth": 5.4e+18, "half": 1e+20}, "with_1e20_defects_per_cm3": {"fall_at_300_K_percent": 50, "added_thermal_resistivity_at_300_K_m_K_per_kW": 1.9, "conductivity_at_300_K_with_part_of_the_scattering_W_per_m_K": {"the change of mass alone": 320, "the change of the bonds alone": 354}, "other_conductivities_W_per_m_K": {"at 200 K": {"pure": 986, "with_defects": 404}, "at 400 K": {"pure": 344, "with_defects": 197}, "at 600 K": {"pure": 207, "with_defects": 136}, "with boundaries that limit free paths to 20 nm, at 300 K": {"pure": 39.1, "with_defects": 30.9}, "with boundaries that limit free paths to 100 nm, at 300 K": {"pure": 121, "with_defects": 69.7}, "with boundaries that limit free paths to 1000 nm, at 300 K": {"pure": 305, "with_defects": 132}}, "below_which_half_of_the_heat_is_carried_by_relaxation_times_at_300_K": {"frequency_THz": {"pure": 5.8}, "free_path_nm": {"pure": 510}}, "mean_scattering_rates_of_phonons_at_300_K_per_ns": {"2 THz": {"by_the_defects": 0.15, "by_their_mass_alone": 0.065, "by_their_bonds_alone": 0.077, "in_the_pure_crystal": 1.9}, "3 THz": {"by_the_defects": 0.88, "by_their_mass_alone": 0.39, "by_their_bonds_alone": 0.41, "in_the_pure_crystal": 8.5}, "4 THz": {"by_the_defects": 3.8, "by_their_mass_alone": 1.6, "by_their_bonds_alone": 1.4, "in_the_pure_crystal": 7.4}, "6 THz": {"by_the_defects": 110, "by_their_mass_alone": 19, "by_their_bonds_alone": 7.5, "in_the_pure_crystal": 22}, "8 THz": {"by_the_defects": 120, "by_their_mass_alone": 92, "by_their_bonds_alone": 50, "in_the_pure_crystal": 28}, "12 THz": {"by_the_defects": 71, "by_their_mass_alone": 40, "by_their_bonds_alone": 45, "in_the_pure_crystal": 91}}}, "lowest_resonance": {"frequency_THz": 6.9}, "the_guest's_neighbours": [{"to": "4 C", "distance_Å": 1.91, "stretching_constant_eV_per_Å2": 9.2}], "Si's_neighbours_in_the_pure_crystal": [{"to": "4 C", "distance_Å": 1.88, "stretching_constant_eV_per_Å2": 10.5}], "principal_stiffnesses_against_moving_that_atom_alone_eV_per_Å2": {"Mn": [21.1, 21.1, 21.1], "Si in the pure crystal": [27.0, 27.0, 27.0]}}, "PBEsol": {"mean_conductivity_at_300_K_without_free_carriers_W_per_m_K": {"pure": 463, "1e17 per cm³": 462, "1e18 per cm³": 454, "1e19 per cm³": 398, "1e20 per cm³": 241, "1e21 per cm³": 103}, "defects_per_cm3_that_lower_it_by": {"a tenth": 6.4e+18, "half": 1.1e+20}, "with_1e20_defects_per_cm3": {"fall_at_300_K_percent": 48, "added_thermal_resistivity_at_300_K_m_K_per_kW": 2.0, "conductivity_at_300_K_with_part_of_the_scattering_W_per_m_K": {"the change of mass alone": 292, "the change of the bonds alone": 332}, "other_conductivities_W_per_m_K": {"at 200 K": {"pure": 892, "with_defects": 381}, "at 400 K": {"pure": 306, "with_defects": 180}, "at 600 K": {"pure": 182, "with_defects": 124}, "with boundaries that limit free paths to 20 nm, at 300 K": {"pure": 37.5, "with_defects": 29.7}, "with boundaries that limit free paths to 100 nm, at 300 K": {"pure": 113, "with_defects": 66.8}, "with boundaries that limit free paths to 1000 nm, at 300 K": {"pure": 279, "with_defects": 128}}, "below_which_half_of_the_heat_is_carried_by_relaxation_times_at_300_K": {"frequency_THz": {"pure": 5.5}, "free_path_nm": {"pure": 510}}, "mean_scattering_rates_of_phonons_at_300_K_per_ns": {"2 THz": {"by_the_defects": 0.16, "by_their_mass_alone": 0.076, "by_their_bonds_alone": 0.081, "in_the_pure_crystal": 2.6}, "3 THz": {"by_the_defects": 0.96, "by_their_mass_alone": 0.47, "by_their_bonds_alone": 0.43, "in_the_pure_crystal": 8.7}, "4 THz": {"by_the_defects": 4.1, "by_their_mass_alone": 2.0, "by_their_bonds_alone": 1.4, "in_the_pure_crystal": 7.2}, "6 THz": {"by_the_defects": 110, "by_their_mass_alone": 27, "by_their_bonds_alone": 7.2, "in_the_pure_crystal": 25}, "8 THz": {"by_the_defects": 110, "by_their_mass_alone": 81, "by_their_bonds_alone": 42, "in_the_pure_crystal": 32}, "12 THz": {"by_the_defects": 75, "by_their_mass_alone": 37, "by_their_bonds_alone": 46, "in_the_pure_crystal": 100}}}, "lowest_resonance": {"frequency_THz": 6.9}, "the_guest's_neighbours": [{"to": "4 C", "distance_Å": 1.89, "stretching_constant_eV_per_Å2": 10.3}], "Si's_neighbours_in_the_pure_crystal": [{"to": "4 C", "distance_Å": 1.89, "stretching_constant_eV_per_Å2": 10.1}], "principal_stiffnesses_against_moving_that_atom_alone_eV_per_Å2": {"Mn": [22.2, 22.2, 22.2], "Si in the pure crystal": [25.2, 25.2, 25.2]}}}, "agreement": "At 300 K, 1e20 of these defects per cm³ lower the mean conductivity by 47% in r²SCAN, 50% in HSE06 and 48% in PBEsol. So the methods agree closely on the added resistivity, whose largest value is 1.08 times the smallest. Beside that of the Si that it replaces, the guest's mean stiffness is 14% lower in r²SCAN, 22% lower in HSE06 and 12% lower in PBEsol. In r²SCAN the change of mass alone scatters more than that of the bonds; in HSE06 and PBEsol the changes of mass and of the bonds scatter about equally. The lowest resonance is at 7.2 THz in r²SCAN, 6.9 THz in HSE06 and 6.9 THz in PBEsol.", "structure": {"host": {"cell_in_Å": {"r²SCAN": {"a": 4.354}, "HSE06": {"a": 4.344}, "PBEsol": {"a": 4.358}}, "sites_in_r²SCAN": [["Si", "4a", 0.0, 0.0, 0.0], ["C", "4c", 0.25, 0.25, 0.25]], "starting_structure": "a measured one from the Crystallography Open Database"}, "the_guest's_place_in_r²SCAN_as_fractions_of_the_cell": [0.0, 0.0, 0.0], "nearby_atoms_in_r²SCAN_in_Å_from_the_guest_with_x_along_a_and_y_in_the_plane_of_a_and_b": [["Mn", 0.0, 0.0, 0.0], ["C", 1.1, 1.1, 1.1], ["C", -1.1, -1.1, 1.1], ["C", -1.1, 1.1, -1.1], ["C", 1.1, -1.1, -1.1], ["Si", 2.19, 2.19, -0.02], ["Si", 0.02, 2.19, -2.19], ["Si", 2.19, 0.02, -2.19], ["Si", -2.19, -2.19, -0.02], ["Si", -2.19, -0.02, -2.19], ["Si", 2.19, -0.02, 2.19], ["Si", 0.02, -2.19, 2.19], ["Si", 2.19, -2.19, 0.02], ["Si", -0.02, -2.19, -2.19], ["Si", -2.19, 2.19, 0.02], ["Si", -2.19, 0.02, 2.19], ["Si", -0.02, 2.19, 2.19]]}, "notes": {"on all the methods": ["These values are for this defect alone, spread at random, with no clusters or precipitates. The higher concentrations may be far more than the crystal can dissolve.", "A charged defect comes with free carriers or with other defects that balance its charge, and their own scattering is left out, as is any heat that carriers conduct. For a shallow dopant, the free carriers can scatter more than the dopant does.", "The charge's pull on the ions is included only within the supercell. In 16 tests in r²SCAN, carrying it on to 11 Å by Coulomb's law typically raised the added resistivity by about 10% (from −4 to +21%), so it's probably a little low here, unless other charges screen that pull. The rates at the lowest frequencies typically rose by half, and at most nearly threefold, while some others fell. In 56 more tests it moved the lowest resonance by over 10% in about a tenth, and at most by a factor of two.", "Scattering by the defect's spin, or by its hopping between equivalent distortions, is left out.", "Spin–orbit coupling is left out.", "In r²SCAN, the added resistivity at 1e20 per cm³ changes by 4.2% without the finest mesh of wavevectors, by relaxation times, and by 3.3% if the second neighbours' own force constants come from the strain alone.", "In the small supercell, one k-point leaves a force of up to 0.17 eV/Å in r²SCAN on the structure that was relaxed with several. So the defect feels its periodic images strongly there, and the other methods' differences from r²SCAN are less sure.", "The pure crystal's own force constants and scattering rates were calculated once beforehand, in 93 core-hours, which the runs below leave out.", "VASP prints its BRMIX warning once in a charged cell's first, rough run, since that starts from neutral atoms' density. That one is harmless."]}, "run_times": ["r²SCAN relaxation in VASP, 2 runs (64 to 216 atoms): 598 to 2,748 s each on 32 vCPUs (AMD EPYC).", "r²SCAN relaxation in VASP (64 atoms): 328 s on 16 vCPUs (Intel Xeon).", "r²SCAN force constants in VASP (64 atoms): 1,023 s on 16 vCPUs (AMD EPYC).", "the change in the force constants, and the supercell's stability, 4 runs: 1 to 2 s each on 4 vCPUs (AMD EPYC, Intel Xeon).", "r²SCAN force constants in VASP, 2 runs (216 atoms): 3,116 to 3,827 s each on 32 vCPUs (AMD EPYC).", "the T-matrix, and the Boltzmann equation in phono3py, 3 runs: 291 to 360 s each on 16 vCPUs (AMD EPYC, Intel Xeon).", "the scattering's phase shifts, for any resonances, 3 runs: 79 to 93 s each on 16 vCPUs (AMD EPYC, Intel Xeon).", "HSE06 relaxation in VASP (64 atoms): 470 s on 16 vCPUs (AMD EPYC).", "HSE06 single point, with the orbitals' phases, in VASP (64 atoms): 240 s on 16 vCPUs (Intel Xeon).", "HSE06 force constants in VASP (64 atoms): 1,989 s on 16 vCPUs (AMD EPYC).", "PBEsol relaxation in VASP (64 atoms): 186 s on 16 vCPUs (AMD EPYC).", "PBEsol force constants in VASP (64 atoms): 294 s on 16 vCPUs (AMD EPYC)."]}